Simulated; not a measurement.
{"formula": "Ag6ClF7", "space_group": "R3", "property": "orbital make-up of the electronic states", "method": {"name": "r²SCAN, with Löwdin's projections of the states", "program": "our DFT code", "known_error": "In our tests on 61 crystals, our DFT code and VASP agreed within 0.05 eV on a centre and 1 point on a share nine times in ten, but another choice of orbitals often changes a share by 10 to 60% of itself, and typically moves a centre by 0.1 eV, or by 0.3 for an early metal's d and 0.7 for a metal's p."}, "notes": ["Our DFT code projects the states on free atoms' orbitals, made orthogonal by Löwdin's method, and our own script averages over energy, so counts and shares are approximate.", "A shell's centre is the mean energy of the middle 80% of its filled states, over all its element's atoms, and its marks are the means around their 10% and 90% points. Its count includes its share of the bonds, so a formally empty shell has one too.", "What a shell has below the lowest energy that is counted, as in the 2s bands of N, O and F, is left out, so its count can be short.", "Energies are from the valence-band top, and states are counted down to −12 eV. A shell may have gaps between its marks, so its centre is a mean and needn't be a level. Weight in a distant band can pull a mark far out, and the centre too.", "The shares of the highest filled and the lowest empty state are means over any states that are degenerate with them. Those within 0.3 eV can differ, since a flatter band nearby can outweigh that state.", "The rest of the states lies in shells that aren't named, such as most elements' outer s, or in no orbital, as between the atoms. Most metals' empty p shells aren't projected on, so their neighbours' counts and shares take in part of that weight.", "The remaining notes are on the crystal's structure and ground state.", "r²SCAN puts Cu's and Ag's filled d levels too high, so such a compound's gap is typically 1 to 2 eV too narrow, and can close."], "caution": "The crystal's structure or ground state is in some doubt; see the notes after the results.", "values": {"filled_shells": {"Ag 4d": {"electrons_per_atom": 9.7, "centre_eV": -1.82, "lower_mark_eV": -4.2, "upper_mark_eV": -0.6}, "Cl 3p": {"electrons_per_atom": 5.4, "centre_eV": -4.38, "lower_mark_eV": -5.8, "upper_mark_eV": -0.7}, "F 2p": {"electrons_per_atom": 5.7, "centre_eV": -3.6, "lower_mark_eV": -5.1, "upper_mark_eV": -1.0}}, "shares_within_0.3_eV_of_the_valence_band_top_percent": {"Ag 4d": 62, "F 2p": 24, "Cl 3p": 11, "the rest": 3}, "shares_within_0.3_eV_of_the_conduction_band_bottom_percent": {"Ag 4d": 58, "F 2p": 30, "Cl 3p": 11, "the rest": 2}, "shares_of_the_highest_filled_state_percent": {"Ag 4d": 60, "F 2p": 25, "Cl 3p": 12, "the rest": 2}, "shares_of_the_lowest_empty_state_percent": {"Ag 4d": 59, "F 2p": 28, "Cl 3p": 11, "the rest": 2}}, "structure": {"cell": {"a": 6.919, "c": 15.675}, "sites": [["Ag", "9b", 0.0039, 0.3151, 0], ["Ag", "9b", 0.0238, 0.6865, 0.1512], ["Cl", "3a", 0, 0, 0.4019], ["F", "3a", 0, 0, 0.0493], ["F", "9b", 0.029, 0.384, 0.5101], ["F", "9b", 0.0813, 0.6792, 0.3061]], "relaxed_in": "r²SCAN", "starting_structure": "a calculated one from the Alexandria database"}, "ground_state": {"method": "r²SCAN", "program": "our DFT code", "energy_above_hull_meV_per_atom": 40, "magnetic_order": "none"}, "notes_on_the_results": {"notes": ["The remaining notes are on the crystal's structure and ground state.", "Started from a learned potential's guess instead, DFT relaxes the crystal into another form, with space group R3 and 16.21 Å³ per atom, which is 9 meV per atom lower, and which the energy above the hull doesn't count."]}, "run_times": {"this_property": ["Our DFT code, r²SCAN single point with density of states (14 atoms, 6×6×6 k-mesh, 10×10×10 k-mesh for the density of states): 52 s on 16 vCPUs (Intel Xeon)."]}}